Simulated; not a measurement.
{"formula": "Ti3NiRhIrGa3", "space_group": "P-6", "property": "optical response and colour of a metal", "method": {"name": "r²SCAN", "program": "dft", "known_error": "In our tests on 21 metals, its reflectance near 633 nm missed the measured one by 4 percentage points in the median, but by 19 to 28 in copper, TiN and AuAl₂, and in an earlier test by 38 in VN."}, "notes": ["The spectrum is that of independent particles, without local fields or spin–orbit coupling. The free electrons' damping isn't calculated, but taken as 0.1 eV. The transitions between bands are smeared by 0.1 eV, and their lifetimes, which would smooth peaks and dips, are left out.", "A reflectance is a flat surface's at normal incidence, and the colour is that of its mirror reflection in daylight. They and ε are means over polarisations. The film is free-standing and has that mean ε, and the sunlight is AM1.5G. The sphere is far smaller than the wavelength, and a value for a range is a mean over photon energy. The dip is the lowest clear local minimum from 390 to 750 nm, and its place is only rough.", "The lowest plasmon is taken as the first energy at which ε₁ rises through zero with an ε₂ under 2, or under 5 if that zero is sharp. The strongest peak of energy loss can lie far higher. Over 8 eV ε₁ often grazes zero, so the plasmon can be many eV wide, and another zero could have counted. Its energy hasn't been tested against measurement."], "values": {"unscreened_plasma_energy_of_free_electrons_eV": 1.47, "least_unscreened_plasma_energy_over_polarisations_eV": 0.89, "polarisation_of_plasmon_and_onset": "along c", "lowest_plasmon_eV": 14.05, "interband_onset_eV": null, "reflectance_percent": {"450 nm": 56, "550 nm": 54, "633 nm": 55, "650 nm": 55}, "permittivity_at_633_nm": {"ε1": 9.5, "ε2": 27}, "dip_in_reflectance": {"wavelength_nm": 410, "reflectance_percent": 51}, "interband_ε2": {"0.5 eV": 13, "0.75 eV": 28, "1 eV": 35, "1.25 eV": 40, "1.5 eV": 35, "2 eV": 28, "3 eV": 19, "5 eV": 10}, "colour_CIELAB": {"L*": 79, "a*": 1, "b*": -1, "C*": 2}, "sunlight_absorbed_by_an_opaque_piece_percent": 43, "daylight_through_a_10_nm_film_percent": 16, "width_of_hyperbolic_range_eV": 0.0, "absorption_of_a_small_sphere_in_water_um2_per_um3": {"400 to 700 nm": 9.8, "700 to 1350 nm": 2.7}, "mean_interband_ε2_from_800_to_2500_nm": 32}, "structure": {"cell": {"a": 7.082, "c": 3.002}, "sites": [["Ti", "3j", 0.3852, 0.0008, 0], ["Ni", "1a", 0, 0, 0], ["Rh", "1d", "1/3", "2/3", 0.5], ["Ir", "1f", "2/3", "1/3", 0.5], ["Ga", "3k", 0.0025, 0.7311, 0.5]], "relaxed_in": "r²SCAN", "starting_structure": "a calculated one from the Open Quantum Materials Database"}, "ground_state": {"method": "r²SCAN", "program": "dft", "energy_above_hull_meV_per_atom": 0, "magnetic_order": "none"}, "notes_on_the_results": {"notes": ["The free electrons' plasma energy is 1.47 eV (0.9 across c and 2.2 along c). The plasmon is given for light polarised along c, where the crystal conducts best. That polarisation's ε₁ first rises through zero at 0.28 eV, but with an ε₂ of 27 that is too damped to count as a plasmon. The lowest zero that is sharp, or has little loss, is the plasmon at 14.05 eV.", "Up to 8 eV, the mean ε₂ of the transitions between bands has a local peak of 41 at 1.2 eV. For light polarised along c, the ε₂ of the transitions between bands is already over 1 at 0.3 eV, the lowest energy that is looked at, so no onset is given. A clear window, in which it stays under 1 just above the plasmon, is looked for only where the plasmon lies under 5 eV.", "The absorption of a small sphere of it in water has no strong, clear peak between 0.5 and 5 eV, but rises to 52 μm² per μm³ by 5 eV. The sphere's plasmon needs ε₁ near −3.5 and a small ε₂.", "From 3.19 eV to 4.11 eV, ε₁ is negative for one polarisation and positive for another, and that is the widest of several such stretches. But to count as hyperbolic it has to be larger in size than ε₂ in both, and no such range is 0.05 eV wide. Within that stretch it comes nearest at 3.76 eV, where ε is 3.5 + 16i across c and −6.8 + 18i along c."]}, "run_times": {"this_property": ["r²SCAN single point with independent-particle optics (9 atoms, 504 k-points, 135 bands, k·p interpolation between the k-points): 2.3 min on 4 vCPUs (AMD EPYC)."]}}